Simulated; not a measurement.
{"property": "how strain changes a hop's barrier", "host": "rhombohedral LaAlO3", "formula": "LaAlO3", "defect": "Cl on a site of O paired with a vacancy of O", "symbol": "Cl_O–v_O", "method": "Plane-wave PAW DFT, in a supercell of 160 sites with one k-point away from Γ, Gaussian smearing of 0.01 eV and no symmetry, at 0 K and without vibrations, dispersion or spin–orbit coupling. The starts are the lowest form and the highest saddle of the lowest path for long-range travel that a search with elastic bands had found in r²SCAN, without strain and with an older build. That path keeps the vacancy within 4.6 Å of the guest. r²SCAN relaxed the atoms to 0.005 eV/Å without strain, and to 0.01 at each strain of the series. The saddle, to twice those forces, came from a minimum-mode search that tested its curvature and order once but not its ends, and was mostly followed by relaxations across that mode and our own Newton steps along it. HSE06 and PBEsol each moved the atoms again, without strain. Each method has its own lattice and elastic constants, and its cutoff's middle is 570 eV in r²SCAN, 510 eV in HSE06 and 510 eV in PBEsol. Each relaxed cell was searched for lower electronic states. A strained one starts from the unstrained structure and magnetic order, so another form may come lower under strain. Dipoles come from the stress less the perfect supercell's, averaged over the defect's own symmetry. Charged formation energies have Kumagai and Oba's correction, with r²SCAN's static permittivity and its slope in the strain. Their dipoles take the band edge's own slope, in place of the program's estimated offset. A barrier is a plain difference of energies.", "known_error": "This kind missed its check against measurements. The main methods missed five measured migration volumes, all small, by 93% of their mean size on average. Only one was in a host with a gap, germanium, where r²SCAN has the right sign but over twice the size. No saddle's anisotropy was checked. A migration volume can depend on the supercell's size, mostly in oxides and Ge. In r²SCAN a larger supercell changed 13 of 77 migration volumes by over 10% and 0.5 Å³, with a median of 19% among those. Ten of them were among the 32 in oxides, and two among the five in Ge.", "definitions": "Strain and stress are positive in tension. The conventional cell's a lies along x and its b in the plane of x and y, and tensors are listed as xx, yy, zz, yz, xz and xy. The elastic dipole is minus the formation energy's slope in the strain, with the atoms' chemical potentials fixed. The relaxation volume is that energy's slope in the pressure, where 1 Å³ is 6.24 meV/GPa. It's the crystal's change of volume at a fixed number of sites. An atom's listed neighbours are only its nearest, and may leave out bonds that are over about a tenth longer. So these volumes and the series leave out the new site that a vacancy's atom may take elsewhere, which its formation volume and enthalpy would include. A charged defect's values depend on where its electrons go, and have the Fermi level tied to the valence band's top unless they name the conduction band. Where a strain splits either edge, dipoles and slopes take its mean. The barrier is the saddle's energy over the lowest form's, which needn't lie beside it, and leaves out the defect's formation. The migration dipole is the saddle's less the mean over the lowest form's orientations, and a positive migration volume means that pressure raises the barrier. Under biaxial strain the crystal is a film on the named plane with a free face, and under uniaxial stress a bar along the named direction with free sides, both by linear elasticity. Slopes are for the printed orientation under each equivalent plane or direction. The series takes at each sign the one that lowers the energy most, as if the defect could turn, and does so for the form and the saddle separately, so it gives the easiest copy of this hop, which needn't be enough for long-range travel. The barrier's slopes hold only while a strain splits the lowest form's orientations by less than kT.", "notes": ["This host's stress is far from linear in a strain of 1%, so its elastic constants, and the volumes and slopes that rest on them, are rough.", "The search for this path had a lower r²SCAN barrier in a larger supercell, so the barrier here, and any rate from it, probably depends on the cell's size.", "The guest and the vacancy have formal charges of one sign, so the pair may not stay together.", "Another form lay within 0.15 eV of the lowest, and could fall below it under strain.", "This charge needn't be the stable one at a given Fermi level.", "At a biaxial strain of -2% in r²SCAN, the lowest form may have changed its form, as its energy is 144 meV higher than the stresses account for.", "The test that the saddle is of first order didn't settle.", "At a biaxial strain of -1% in r²SCAN, the saddle may have changed its form, as an atom moved 0.20 Å and its energy is 44 meV lower than the stresses account for.", "At a uniaxial strain of +1% in r²SCAN, the saddle may have changed its form, as its energy is 18 meV higher than the stresses account for.", "The series has no value for the saddle at a biaxial strain of -2%, since the whole supercell distorted, so the strained host may not be stable around it."], "host_crystal": {"space_group": "R-3c", "a_b_c_Å": {"r²SCAN": [5.369, 5.369, 13.111], "HSE06": [5.359, 5.359, 13.07], "PBEsol": [5.354, 5.354, 13.05]}, "volume_per_atom_Å3": {"r²SCAN": 10.91, "HSE06": 10.83, "PBEsol": 10.8}, "bulk_modulus_GPa": {"r²SCAN": 200, "HSE06": 200, "PBEsol": 195}, "elastic_constants_in_r²SCAN_GPa": {"C11": 335, "C12": 164, "C13": 95, "C14": 47, "C24": -47, "C33": 427, "C44": 114, "C56": 47, "C66": 86}, "band_gap_eV": {"r²SCAN": 4.39, "HSE06": 5.46, "PBEsol": 3.94}, "gap_under_pressure_meV_per_GPa": {"r²SCAN": -5.9, "HSE06": -9.1, "PBEsol": -7.3}}, "lowest_form": {"charge": 3, "net_spin_μB": 0, "structure_in_r²SCAN": {"point_group_within_0.1_Å": "1", "in_words": "One Cl has 2 Al at 2.21 to 2.27 Å and 4 La at 2.77 to 2.96 Å, and lies 0.21 Å from a site of O, which in the perfect crystal has 6 neighbours at a mean 2.42 Å. A site of O, which in the perfect crystal has 6 neighbours at a mean 2.42 Å, is empty, with 2 Al at 2.06 to 2.17 Å and 4 La at 2.73 to 2.97 Å from its middle. The host's other largest moves are Al by 0.42 Å.", "nearest_atoms_Å": ["Cl -0.66 0.33 1.00", "Al 2.20 0.35 -2.19", "Al -0.74 -1.65 0.03", "Al -0.58 2.09 2.44", "La -0.65 2.07 -1.16", "La -0.66 -1.29 -3.30", "La -3.49 0.32 1.21", "La 2.23 0.35 1.27", "La -0.60 -1.28 3.49", "La 2.16 -2.89 -1.01"]}, "Bader_charges_and_volumes_in_r²SCAN": "Cl -0.86 e and 17.8 Å³; the perfect host's Al +2.60 e and 3.0 Å³; the perfect host's La +2.14 e and 16.6 Å³; the perfect host's O -1.58 e and 11.6 Å³", "elastic_dipole_eV": {"r²SCAN": [17.1, 24.0, 21.2, 4.0, 0.9, 1.4], "HSE06": [17.2, 23.7, 21.3, 3.9, 0.7, 1.6], "PBEsol": [16.7, 21.8, 20.9, 3.7, 0.5, 1.5]}, "relaxation_volume_Å3": {"r²SCAN": 16.6, "HSE06": 16.6, "PBEsol": 16.2}, "relaxation_volume_with_the_Fermi_level_at_the_conduction_band_Å3": {"r²SCAN": 13.7, "HSE06": 12.2, "PBEsol": 12.7}}, "saddle": {"charge": 3, "net_spin_μB": 0, "structure_in_r²SCAN": {"point_group_within_0.1_Å": "1", "in_words": "One Cl lies between the sites, with 1 Al at 2.09 Å and 2 La at 2.57 to 2.62 Å. A site of O, which in the perfect crystal has 6 neighbours at a mean 2.42 Å, is empty, with 1 Al at 2.07 Å, 1 Al at 2.23 Å, 1 La at 2.63 Å, 1 La at 2.79 Å and 2 La at 3.10 to 3.17 Å from its middle. A site of O, which in the perfect crystal has 6 neighbours at a mean 2.42 Å, is empty, with 1 Al at 2.07 Å, 1 Al at 2.25 Å, 1 La at 2.79 Å and 3 La at 2.95 to 3.02 Å from its middle. The host's other largest moves are La by 0.49 Å, Al by 0.44 Å, La by 0.37 Å and O by 0.34 Å.", "nearest_atoms_Å": ["Cl 0.14 0.15 -0.03", "Al -0.57 1.94 2.27", "Al 2.19 0.34 -2.23", "Al -0.81 -1.71 0.03", "O -1.96 0.94 3.04", "La -0.80 2.17 -1.32", "La 2.39 0.24 1.30", "La -3.41 0.24 1.09", "La -0.61 -1.36 3.38", "La -0.68 -1.32 -3.35", "La 2.13 -2.94 -1.08"]}, "Bader_charges_and_volumes_in_r²SCAN": "Cl -0.83 e and 19.7 Å³", "elastic_dipole_eV": {"r²SCAN": [20.7, 28.8, 21.1, -4.2, 6.6, 4.8], "HSE06": [19.9, 29.2, 21.8, -4.2, 6.6, 5.6], "PBEsol": [18.0, 27.9, 21.9, -3.5, 6.1, 5.5]}, "relaxation_volume_Å3": {"r²SCAN": 18.9, "HSE06": 18.9, "PBEsol": 18.5}, "relaxation_volume_with_the_Fermi_level_at_the_conduction_band_Å3": {"r²SCAN": 16.0, "HSE06": 14.6, "PBEsol": 15.0}}, "hop": {"largest_moves_between_its_ends": "Cl by (1.2, -0.6, -1.9) Å", "barrier_eV": {"r²SCAN": 1.05, "HSE06": 1.04, "PBEsol": 1.02}, "migration_dipole_eV": {"r²SCAN": [0.2, 8.2, -0.1, -4.2, 6.6, 4.8], "HSE06": [-0.6, 8.7, 0.5, -4.2, 6.6, 5.6], "PBEsol": [-1.3, 8.6, 0.9, -3.5, 6.1, 5.5]}, "migration_volume_Å3": {"r²SCAN": 2.3, "HSE06": 2.3, "PBEsol": 2.3}, "slopes_of_the_barrier": {"meV_per_%_of_biaxial_strain": {"(0 0 1)": {"r²SCAN": -85, "HSE06": -79, "PBEsol": -69}}, "meV_per_%_of_strain_under_uniaxial_stress": {"[1 0 0]": {"r²SCAN": 16, "HSE06": 29, "PBEsol": 44}, "[1 1 0]": {"r²SCAN": -64, "HSE06": -80, "PBEsol": -69}, "[0 1 0]": {"r²SCAN": -9, "HSE06": -1, "PBEsol": -2}}}, "classical_rates_with_an_assumed_prefactor_of_1e13_per_s": {"at_400_°C": {"log10_of_hops_per_s": {"r²SCAN": 5.1, "HSE06": 5.2, "PBEsol": 5.3}, "factor_at_1_GPa_of_pressure": {"r²SCAN": 0.78, "HSE06": 0.78, "PBEsol": 0.78}, "range_of_the_methods_in_decades": 0.2}}}, "agreement_of_the_methods": "Each of the defect's volumes and slopes has 3 methods. Of the 9 that aren't close to zero, they agree on every sign, and their range is a median 11% of the largest size.", "series_in_r²SCAN": {"hydrostatic_pressure": {"volume_change_%": [-1.5, 0.0, 1.5], "pressure_GPa": [3.11, 0.0, -2.89], "lowest_form": {"mean_distance_from_Cl_to_its_2_nearest_Al_Å": [2.218, 2.237, 2.255], "mean_distance_from_an_empty_site_of_O_to_its_neighbours_Å": [2.585, 2.601, 2.617]}, "saddle": {"mean_distance_from_Cl_to_its_1_nearest_Al_Å": [2.078, 2.089, 2.101], "mean_distance_from_an_empty_site_of_O_to_its_neighbours_Å": [2.652, 2.669, 2.687]}, "barrier_eV": [1.096, 1.052, 1.009]}, "biaxial_strain_on_(0 0 1)": {"strain_%": [-2.0, -1.0, 0.0, 1.0, 2.0], "stress_GPa": [-9.87, -4.75, 0.0, 4.41, 8.51], "volume_change_per_unit_strain": 1.56, "lowest_form": {"mean_distance_from_Cl_to_its_2_nearest_Al_Å": [2.196, 2.213, 2.237, 2.258, 2.282], "mean_distance_from_an_empty_site_of_O_to_its_neighbours_Å": [2.563, 2.584, 2.601, 2.623, 2.645]}, "saddle": {"mean_distance_from_Cl_to_its_1_nearest_Al_Å": [null, 2.073, 2.089, 2.105, 2.12], "mean_distance_from_an_empty_site_of_O_to_its_neighbours_Å": [null, 2.651, 2.669, 2.689, 2.708]}, "barrier_eV": [null, 1.11, 1.052, 0.961, 0.865]}, "uniaxial_stress_along_[1 0 0]_unless_another_is_named": {"strain_%": [-1.0, 0.0, 1.0], "stress_GPa": [-2.92, 0.0, 3.09], "volume_change_per_unit_strain": 0.35, "lowest_form": {"direction": ["[1 0 0]", null, "[1 1 0]"], "mean_distance_from_Cl_to_its_2_nearest_Al_Å": [2.244, 2.237, 2.25], "mean_distance_from_an_empty_site_of_O_to_its_neighbours_Å": [2.602, 2.601, 2.608]}, "saddle": {"direction": ["[1 0 0]", null, "[1 1 0]"], "mean_distance_from_Cl_to_its_1_nearest_Al_Å": [2.088, 2.089, 2.098], "mean_distance_from_an_empty_site_of_O_to_its_neighbours_Å": [2.665, 2.669, 2.673]}, "barrier_eV": [1.125, 1.052, 1.068]}}, "run_times": ["r²SCAN relaxation and search for lower states of the perfect supercell, in the DFT code (160 atoms): 339 s on 8 vCPUs (AMD EPYC).", "r²SCAN relaxation and search for lower states, in the DFT code (159 atoms): 236 s on 8 vCPUs (AMD EPYC 9755).", "r²SCAN relaxations and searches for lower states under strain of the perfect supercell, in the DFT code, 4 runs (160 atoms): 477 to 950 s each on 8 vCPUs (AMD EPYC).", "r²SCAN relaxations and searches for lower states under strain, in the DFT code (159 atoms): 1,996 s on 8 vCPUs (AMD EPYC 9755).", "r²SCAN saddle search and search for lower states, in the DFT code (159 atoms): 1,221 s on 8 vCPUs (AMD EPYC 9755).", "r²SCAN saddle searches and searches for lower states under strain, in the DFT code (159 atoms): 3,599 s on 8 vCPUs (AMD EPYC 9755).", "HSE06 relaxation and search for lower states of the perfect supercell, in the DFT code (160 atoms): 37 s on one H200.", "HSE06 relaxation and search for lower states, in the DFT code (159 atoms): 29 s on one H100.", "HSE06 saddle search and search for lower states, in the DFT code (159 atoms): 36 s on one H100.", "PBEsol relaxation and search for lower states of the perfect supercell, in the DFT code (160 atoms): 165 s on 8 vCPUs (AMD EPYC).", "PBEsol relaxation and search for lower states, in the DFT code (159 atoms): 182 s on 8 vCPUs (AMD EPYC 9755).", "PBEsol saddle search and search for lower states, in the DFT code (159 atoms): 237 s on 8 vCPUs (AMD EPYC 9755)."]}